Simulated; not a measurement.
{"formula": "Co2O(PO4)", "space_group": "C2/c", "property": "electric field gradients and quadrupole couplings", "method": {"name": "r²SCAN+U (U = 2.3 eV on Co)", "program": "dft", "known_error": "In our tests on 74 crystals, none a known magnet or with a U, 83 quadrupole couplings lay typically 10% from the measured ones, but small ones can be far off, and in four salts with nearly degenerate d orbitals Fe's Mössbauer splittings were mostly 1.6 to 3 times too large."}, "notes": ["The gradients are for atoms at rest. Vzz is the tensor's principal value of largest size. A coupling is the size of eQVzz/h, for the isotope's tabulated quadrupole moment Q (Stone, IAEA, INDC(NDS)-0833, 2021). A site's number counts its element's sites in the structure's order.", "The gradients are those of the magnetic state, whose order, uneven filling of the orbitals or slight distortion can give a site a gradient or an asymmetry that the structure's symmetry forbids. Where it makes a site's atoms differ, the largest is given. An NQR line leaves out the hyperfine field of that order, which would split it.", "The remaining notes are on the crystal's structure and ground state.", "In our tests on oxides, the gap in r²SCAN with a U missed measured ones by 0.5 eV on average, and was about as often too wide as too narrow.", "r²SCAN+U can choose the wrong magnetic order, or give one to a crystal that really has none.", "With a U, an order of the d orbitals can distort a crystal far more than it really does."], "caution": "Some of these results are doubtful; see the notes after them.", "values": {"sites": {"Co1": {"Vzz_1e21_V_per_m2": 10.3, "asymmetry": 0.99, "isotope": "59Co", "quadrupole_coupling_size_MHz": 105, "highest_NQR_line_MHz": 20.1}, "Co2": {"Vzz_1e21_V_per_m2": 9.31, "asymmetry": 0.98, "isotope": "59Co", "quadrupole_coupling_size_MHz": 94.5, "highest_NQR_line_MHz": 18.2}, "P": {"Vzz_1e21_V_per_m2": 1.3, "asymmetry": 0.75}, "O1": {"Vzz_1e21_V_per_m2": -8.41, "asymmetry": 0.02, "isotope": "17O", "quadrupole_coupling_size_MHz": 5.21, "highest_NQR_line_MHz": 1.56}, "O2": {"Vzz_1e21_V_per_m2": 9.73, "asymmetry": 0.26, "isotope": "17O", "quadrupole_coupling_size_MHz": 6.03, "highest_NQR_line_MHz": 1.78}, "O3": {"Vzz_1e21_V_per_m2": 10.1, "asymmetry": 0.55, "isotope": "17O", "quadrupole_coupling_size_MHz": 6.25, "highest_NQR_line_MHz": 1.78}}}, "structure": {"cell": {"a": 7.491, "b": 12.022, "c": 5.342, "beta": 134.15}, "sites": [["Co", "4a", 0, 0, 0], ["Co", "4c", 0.25, 0.25, 0], ["P", "4e", 0, 0.3719, 0.25], ["O", "4e", 0, 0.8851, 0.25], ["O", "8f", 0.0014, 0.3025, 0.4911], ["O", "8f", 0.2412, 0.4413, 0.4869]], "relaxed_in": "r²SCAN+U (U = 2.3 eV on Co)", "starting_structure": "a calculated one from the Materials Project"}, "ground_state": {"method": "r²SCAN+U", "program": "dft", "energy_above_hull_meV_per_atom": 44, "magnetic_order": "antiferromagnetic"}, "notes_on_the_results": {"notes": ["By Löwdin's projections, Co1's d orbitals hold 7.10 electrons, and dxy + dx²−y² − (dxz + dyz)/2 − dz² is +0.40, with z along the axis of Vzz; Co2's d orbitals hold 7.17 electrons, and dxy + dx²−y² − (dxz + dyz)/2 − dz² is +0.29, with z along the axis of Vzz. These counts move charge from anions to cations, so they compare only between sites with like neighbours, and to about 0.03 electron. A positive imbalance makes Vzz more positive, but uneven p orbitals, which aren't counted, often outweigh it.", "Where the asymmetry is near 1, Vzz's sign and axis say little.", "The remaining notes are on the crystal's structure and ground state.", "The crystal's relaxation began in space group Imma with 16 atoms in the primitive cell, and didn't keep that symmetry.", "Another structure of this formula, one from the Materials Project in space group C2/c too, with much the same sites, lies 24 meV per atom below the crystal.", "The electrons with a U may settle in several states, and this is the lowest that a search found in this cell."]}, "run_times": {"this_property": ["r²SCAN+U single point with electric field gradients (16 atoms, 540 k-points, spin-polarised): 2.8 min on 16 vCPUs (Intel Xeon).", "r²SCAN+U single point (16 atoms, 540 k-points, spin-polarised): 3.5 min on 16 vCPUs (Intel Xeon).", "Together these used 1.7 vCPU-hours."]}}